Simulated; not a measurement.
{"formula": "CsYZnSe3", "space_group": "Cmcm", "property": "relaxed structure and ground state", "method": {"name": "r²SCAN+rVV10", "program": "dft", "in_general": "The crystal is relaxed with density functional theory in a plane-wave PAW code, using r²SCAN+rVV10, with spin. That is r²SCAN, a meta-GGA functional, with the nonlocal rVV10 term for dispersion forces. DFT starts from a learned potential's guess (PET-MAD or PET-OMat) where that lies near the starting structure, and from the starting structure too where the guess goes far. A few collinear magnetic orders are tried wherever a moment survives, and the relaxation keeps the starting symmetry unless such an order lowers it. All this is at 0 K, for perfectly ordered crystals, without zero-point energy, spin–orbit coupling or a Hubbard U."}, "values": {"volume_Å3_per_atom": 29.62, "density_g_per_cm3": 4.9, "formation_energy_eV_per_atom": -1.666, "cohesive_energy_eV_per_atom": 4.15, "band_gap_eV": 2.55, "least_direct_gap_eV": 2.6, "magnetic_order": "none"}, "structure": {"cell": {"a": 4.129, "b": 15.784, "c": 10.908}, "sites": [["Cs", "4c", 0, 0.2589, 0.25], ["Y", "4a", 0, 0, 0], ["Zn", "4c", 0, 0.5409, 0.25], ["Se", "4c", 0, 0.946, 0.25], ["Se", "8f", 0, 0.3807, 0.5587]], "relaxed_in": "r²SCAN+rVV10", "starting_structure": "a measured one from the Crystallography Open Database", "before_relaxation": {"space_group": "Cmcm", "cell": {"a": 4.141, "b": 15.814, "c": 10.928}, "sites": [["Cs", "4c", 0, 0.259, 0.25], ["Y", "4a", 0, 0, 0], ["Zn", "4c", 0, 0.5406, 0.25], ["Se", "4c", 0, 0.9456, 0.25], ["Se", "8f", 0, 0.3813, 0.5578]]}}, "measured": ["Measured at 153 K: a = 4.141 Å, b = 15.814 Å and c = 10.928 Å (Mitchell et al., Inorganic Chemistry, 2002; COD 4317677). The relaxed volume is 0.7% smaller. In the measured cell, the relaxed fractional coordinates put every atom within 0.02 Å of its measured place."], "notes_on_the_results": {"notes": ["Relaxed CsYZnSe₃: space group Cmcm, 12 atoms in the primitive cell, 29.62 Å³ per atom, 4.90 g/cm³", "Neighbours: Cs has 8 Se (2 at 3.60, 4 at 3.67 and 2 at 3.88 Å). Y has 6 Se (2 at 2.86 and 4 at 2.87 Å) [YSe₆ octahedron]. Zn has 4 Se (2 at 2.43 and 2 at 2.55 Å) [ZnSe₄ tetrahedron, angles 107 to 119°]. Se1 has 2 Zn at 2.55 Å (108° apart), 2 Y at 2.86 Å and 2 Cs at 3.60 Å. Se2 has 1 Zn at 2.43 Å, 2 Y at 2.87 Å and 3 Cs (2 at 3.67 and 1 at 3.88 Å). The shortest Y–Zn distance is 3.48 Å.", "Formation energy: −1.666 eV per atom, from bcc Cs (space group Im-3m), hcp Y (space group P6_3/mmc, ferromagnetic in r²SCAN+rVV10, unlike the real metal; the moments lower it by about 40 meV per atom), hcp Zn (space group P6_3/mmc) and trigonal Se (space group P3_121).", "Magnetism: no moments survive from a start with parallel spins.", "Band gap (r²SCAN+rVV10): 2.55 eV, indirect, from Γ to the zone-boundary point k = (0, 1, 0). The least direct gap is 2.60 eV, at Γ. Here k is in the reciprocal axes of the conventional cell."]}, "run_times": {"this_calculation": ["r²SCAN+rVV10 single point, 2 runs (12 atoms): 11 s (120 k-points) and 15 s (48 k-points, spin-polarised) on 4 vCPUs (AMD EPYC).", "r²SCAN+rVV10 relaxation (12 atoms, 48 k-points, 6 steps): 7 s on 16 vCPUs (AMD EPYC).", "r²SCAN+rVV10 single point with band energies (12 atoms, 48 k-points, bands at 49 k-points): 23 s on 16 vCPUs (Intel Xeon).", "r²SCAN+rVV10 single point with band energies (12 atoms, 48 k-points, bands at 8 k-points): 13 s on 4 vCPUs (Intel Xeon).", "Together these used 11 vCPU-minutes."]}}